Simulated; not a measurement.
{"formula": "BaLa2FeS5", "space_group": "I4/mcm", "property": "a calculation that gave no result", "of": {"calculation": "the electrons' response", "settings": {"functional": "hse06"}}, "method": {"name": "the electrons' response in HSE06, for the crystal as relaxed in r²SCAN", "program": "dft"}, "notes": ["The remaining notes are on the crystal's structure and ground state.", "r²SCAN can choose the wrong magnetic order, or give one to a crystal that really has none."], "caution": "The crystal's structure or ground state is in some doubt; see the notes after the results.", "structure": {"cell": {"a": 8.013, "c": 13.512}, "sites": [["Ba", "4a", 0, 0, 0.25], ["La", "8h", 0.1625, 0.6625, 0], ["Fe", "4b", 0, 0.5, 0.25], ["S", "4c", 0, 0, 0], ["S", "16l", 0.1487, 0.6487, 0.3624]], "relaxed_in": "r²SCAN", "starting_structure": "a calculated one from the Materials Project"}, "ground_state": {"method": "r²SCAN", "program": "dft", "energy_above_hull_meV_per_atom": 1, "magnetic_order": "antiferromagnetic"}, "notes_on_the_results": {"notes": ["It was stopped before it finished.", "The remaining notes are on the crystal's structure and ground state.", "Calculated moments can open a gap as narrow as this crystal's in one that is really a metal, as r²SCAN's do in TaSe₂, though a real gap may also be wider."]}, "run_times": {"this_calculation": ["HSE06 single point (36 atoms, 16 k-points, spin-polarised): 6.1 min on 16 vCPUs (AMD EPYC).", "HSE06 DFPT permittivity and Born charges with their ground state, unfinished (36 atoms, 16 k-points, spin-polarised): 10 h on 32 vCPUs (AMD EPYC).", "Together these used 322 vCPU-hours."]}}